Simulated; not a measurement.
{"formula": "Ca3Mg2", "space_group": "Fdd2", "property": "plasma frequency and Fermi velocity", "method": {"name": "r²SCAN", "program": "The DFT code and BoltzTraP2 26.3.1", "known_error": "In our tests on 28 metals, its plasma frequencies missed the measured ones by 13% in the median and were mostly too high, most of all in the magnets Fe and FeSn, at 1.7 and 2.6 times the measured."}, "notes": ["BoltzTraP2 interpolated the bands from 5704 irreducible k-points. The sums over the Fermi surface are at 300 K, without spin–orbit coupling. The plasma frequency is Drude's, unscreened. All electrons are taken to have one mean free path λ, which isn't calculated. Correlations that make electrons heavier are left out."], "values": {"plasma_frequency_eV": 3.86, "rms_fermi_velocity_1e5_m_per_s": 4.67, "resistivity_times_mean_free_path_1e-16_ohm_m2": 16.4, "lowest_plasma_frequency_eV": 3.66, "highest_plasma_frequency_eV": 4.06, "resistivity_times_mean_free_path_along_best_axis_1e-16_ohm_m2": 15.1, "resistivity_times_mean_free_path_along_worst_axis_1e-16_ohm_m2": 17.6}, "structure": {"cell": {"a": 12.097, "b": 17.352, "c": 6.515}, "sites": [["Ca", "8a", 0, 0, 0], ["Ca", "16b", 0.0363, 0.1048, 0.4985], ["Mg", "16b", 0.0196, 0.2029, 0.9657]], "relaxed_in": "r²SCAN", "starting_structure": "a calculated one from the Alexandria database"}, "ground_state": {"method": "r²SCAN", "program": "dft", "energy_above_hull_meV_per_atom": 113, "magnetic_order": "none"}, "notes_on_the_results": {"notes": ["The plasma frequency is 4.06 eV along c, 3.86 along b and 3.66 along a, with a root mean square of 3.86. On their own k-mesh, these sums have 0.89 states per eV and atom at the Fermi level.", "The resistivity times λ is 15.1 × 10⁻¹⁶ Ω m² along c, 16.6 along b and 17.6 along a, with a harmonic mean of 16.4.", "The remaining notes are on the crystal's structure and ground state.", "Another structure of this formula, one from Alexandria in space group P4/mbm, lies 62 meV per atom below the crystal."]}, "run_times": {"this_property": ["r²SCAN single point with band energies, 13 runs (10 atoms, 144 k-points): from 15 s (bands at 51 k-points) to 3.0 min (bands at 1,984 k-points) on 16 vCPUs (Intel Xeon), summing to 14 min.", "BoltzTraP2, band interpolation and Boltzmann transport, 5 runs (10 atoms): from 2 s (10 bands, 51 irreducible k-points) to 20 s (10 bands, 1,984 irreducible k-points) on 4 vCPUs (AMD EPYC), summing to 33 s.", "BoltzTraP2, band interpolation and Boltzmann transport (10 atoms, 10 bands, 5,704 irreducible k-points): 93 s on 32 vCPUs (AMD EPYC).", "Together these used 4.6 vCPU-hours."]}}